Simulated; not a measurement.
{"material": "In₀.₁₂₅Ga₀.₈₇₅N/GaN on ZnO(10−10)", "family": "junctions of wurtzite nitrides and oxides", "design": {"substrate": "ZnO", "face": "10-10", "first": "In0.125Ga0.875N", "second": "GaN"}, "junction": "In₀.₁₂₅Ga₀.₈₇₅N/GaN on ZnO(10−10)", "substrate": "ZnO", "face": "10-10", "method": "VASP. Each layer is strained to the substrate's lattice and relaxed in r²SCAN+rVV10. Its band edges are HSE06's, plus the shift that spin–orbit coupling gives the valence edge in r²SCAN. A superlattice of the two, relaxed in r²SCAN, lines them up. An alloy's conduction edge is the centre of its lowest unfolded valley.", "check_against_measurements": {"summary": "Against ten measured wurtzite junctions, all with GaN or ZnO as one side, changes in the barrier for holes were worse than predicting none. That comes from ScAlN on GaN, which missed a second-hand value (Jin et al., 2020, as quoted by Lonergan et al., 2026) by 0.79 eV. Our DFT code gives the same barrier within 0.01, and the cause is unchecked. Scandium was left out of these rules after that was seen. The other nine missed by 0.07 on average, where their measured barriers average only 0.11 and none is over 0.25, so they miss the bar too. Of four barriers for electrons, two came out at about half the measured value, and one at over twice it. Larger barriers are unchecked, and the gaps weren't scored.", "properties": {"barrier for electrons": {"bar": "missed, with only four measured junctions against the six needed, which were 0.18 eV off on barriers that average 0.33", "least_change_taken_as_resolved": "0.35 eV"}, "barrier for holes": {"bar": "missed, with an error in a change of 0.25 eV, or 0.09 without one junction with scandium, where predicting no change has 0.17 and the bar is half of that", "least_change_taken_as_resolved": "0.35 eV"}}, "failed": {"barrier for holes, counting one junction with scandium, which was then left out of the family": "an error in a change of 0.25 eV, against a bar of 0.09 and 0.17 for predicting no change"}}, "limits": "The atoms are at rest and the interfaces abrupt. Each layer is taken as coherent and uniform, whether or not it could be grown so. This method's gaps are mostly too small, by up to about 0.3 eV in cubic III–V compounds, 0.5 in cubic II–VI ones and 0.9 in ZnO, so it can close a narrow gap that is really open. An alloy's small cell can split its top valence bands without any strain, which lifts its valence edge. The small cell also mixes the valleys, so the conduction edge can lie 0.3 eV above the cell's lowest level, and is then uncertain by about 0.1.", "definition": "A barrier is the step in energy that a carrier meets in passing from the first layer into the second, as the mean of the superlattice's two interfaces. For electrons it is the second layer's conduction edge less the first's, and for holes the first layer's valence edge less the second's.", "barriers_eV": {"HSE06": {"electrons": 0.275, "holes": 0.03}, "HSE06 with spin–orbit coupling": {"electrons": 0.275, "holes": 0.026}}, "alignment_as_calculated": "of type I, with both carriers in the first layer, though its smaller barrier is near enough to zero for the method's error to change the type", "first_layer": {"material": "In0.125Ga0.875N", "cell": "one special quasirandom structure of 32 atoms", "unstrained_a_by_Vegards_law_A": 3.227, "mean_strain_in_plane_percent": -0.31, "strain_along_growth_axis_percent": 0.2, "mean_tensile_stress_in_plane_GPa": -1.4, "mean_bond_lengths_A": {"Ga–N": 1.954, "In–N": 2.099}, "band_gap_eV": {"HSE06": 2.742, "HSE06 with spin–orbit coupling": 2.746}, "HSE06_valleys_above_conduction_edge_eV": {"Γ": [0.0], "U": [2.44, 2.42, 2.44], "M": [3.34, 3.36, 3.34], "K": [3.5]}, "r2SCAN_splitting_of_top_two_valence_bands_by_strain_and_the_cells_low_symmetry_eV": 0.013, "structure_before_relaxing": {"cell_A": [[10.428, 0.0, 0.0], [0.0, 6.456, 0.0], [0.0, -3.228, 5.6]], "symbols": ["In", "N", "Ga", "N", "Ga", "N", "In", "N", "Ga", "N", "Ga", "N", "Ga", "N", "Ga", "N", "Ga", "N", "Ga", "N", "Ga", "N", "Ga", "N", "Ga", "N", "Ga", "N", "Ga", "N", "Ga", "N"], "positions_A": [[1.304, 0.0, 1.867], [3.259, 0.0, 1.867], [3.91, 1.614, 0.933], [0.652, 1.614, 0.933], [1.304, -1.614, 4.666], [3.259, -1.614, 4.666], [3.91, 0.0, 3.733], [0.652, 0.0, 3.733], [1.304, 3.228, 1.867], [3.259, 3.228, 1.867], [3.91, 4.842, 0.933], [0.652, 4.842, 0.933], [1.304, 1.614, 4.666], [3.259, 1.614, 4.666], [3.91, 3.228, 3.733], [0.652, 3.228, 3.733], [6.518, 0.0, 1.867], [8.473, 0.0, 1.867], [9.124, 1.614, 0.933], [5.866, 1.614, 0.933], [6.518, -1.614, 4.666], [8.473, -1.614, 4.666], [9.124, 0.0, 3.733], [5.866, 0.0, 3.733], [6.518, 3.228, 1.867], [8.473, 3.228, 1.867], [9.124, 4.842, 0.933], [5.866, 4.842, 0.933], [6.518, 1.614, 4.666], [8.473, 1.614, 4.666], [9.124, 3.228, 3.733], [5.866, 3.228, 3.733]]}, "structure_after_relaxing": {"cell_A": [[10.428, 0.0, 0.0], [0.0, 6.456, 0.0], [0.0, -3.228, 5.6]], "symbols": ["In", "N", "Ga", "N", "Ga", "N", "In", "N", "Ga", "N", "Ga", "N", "Ga", "N", "Ga", "N", "Ga", "N", "Ga", "N", "Ga", "N", "Ga", "N", "Ga", "N", "Ga", "N", "Ga", "N", "Ga", "N"], "positions_A": [[1.269, -0.0, 1.854], [3.377, -0.0, 1.762], [3.936, 1.619, 0.921], [0.585, 1.722, 0.884], [1.251, -1.621, 4.682], [3.198, -1.709, 4.731], [3.948, 0.0, 3.766], [0.604, 0.0, 3.846], [1.292, 3.228, 1.856], [3.273, 3.228, 1.866], [3.936, 4.837, 0.921], [0.585, 4.734, 0.884], [1.251, 1.621, 4.682], [3.198, 1.709, 4.731], [3.881, 3.228, 3.748], [0.649, 3.228, 3.72], [6.551, -0.0, 1.844], [8.514, 0.0, 1.857], [9.086, 1.638, 0.926], [5.898, 1.62, 0.921], [6.551, -1.635, 4.667], [8.49, -1.633, 4.665], [9.082, -0.0, 3.751], [6.063, -0.0, 3.732], [6.502, 3.228, 1.872], [8.449, 3.228, 1.879], [9.086, 4.819, 0.926], [5.898, 4.836, 0.921], [6.551, 1.635, 4.667], [8.49, 1.633, 4.665], [9.122, 3.228, 3.723], [5.854, 3.228, 3.734]]}}, "second_layer": {"material": "GaN", "cell": "four atoms", "unstrained_a_by_Vegards_law_A": 3.182, "mean_strain_in_plane_percent": 1.04, "strain_along_growth_axis_percent": -0.72, "mean_tensile_stress_in_plane_GPa": 4.0, "mean_bond_lengths_A": {"Ga–N": 1.956}, "band_gap_eV": {"HSE06": 3.047, "HSE06 with spin–orbit coupling": 3.047}, "HSE06_valleys_above_conduction_edge_eV": {"Γ": [0.0], "U": [2.27, 2.16, 2.27], "M": [3.37, 2.97, 3.37], "K": [3.2]}, "r2SCAN_splitting_of_top_two_valence_bands_eV": 0.112, "structure_before_relaxing": {"cell_A": [[5.214, 0.0, 0.0], [0.0, 3.228, 0.0], [0.0, -1.614, 2.739]], "symbols": ["Ga", "N", "Ga", "N"], "positions_A": [[1.304, 0.0, 1.826], [3.259, 0.0, 1.826], [3.91, 1.614, 0.913], [0.652, 1.614, 0.913]]}, "structure_after_relaxing": {"cell_A": [[5.214, 0.0, 0.0], [0.0, 3.228, 0.0], [0.0, -1.614, 2.736]], "symbols": ["Ga", "N", "Ga", "N"], "positions_A": [[1.3, 0.0, 1.821], [3.262, 0.0, 1.812], [3.907, 1.614, 0.915], [0.655, 1.614, 0.924]]}}, "superlattice_before_relaxing": {"cell_A": [[10.428, 0.0, 0.0], [0.0, 6.456, 0.0], [0.0, 0.0, 22.144]], "symbols": ["In", "N", "Ga", "N", "Ga", "N", "In", "N", "Ga", "N", "Ga", "N", "Ga", "N", "Ga", "N", "Ga", "N", "Ga", "N", "Ga", "N", "Ga", "N", "Ga", "N", "Ga", "N", "Ga", "N", "Ga", "N", "In", "N", "Ga", "N", "Ga", "N", "In", "N", "Ga", "N", "Ga", "N", "Ga", "N", "Ga", "N", "Ga", "N", "Ga", "N", "Ga", "N", "Ga", "N", "Ga", "N", "Ga", "N", "Ga", "N", "Ga", "N", "Ga", "N", "Ga", "N", "Ga", "N", "Ga", "N", "Ga", "N", "Ga", "N", "Ga", "N", "Ga", "N", "Ga", "N", "Ga", "N", "Ga", "N", "Ga", "N", "Ga", "N", "Ga", "N", "Ga", "N", "Ga", "N", "Ga", "N", "Ga", "N", "Ga", "N", "Ga", "N", "Ga", "N", "Ga", "N", "Ga", "N", "Ga", "N", "Ga", "N", "Ga", "N", "Ga", "N", "Ga", "N", "Ga", "N", "Ga", "N", "Ga", "N", "Ga", "N"], "positions_A": [[1.269, 6.456, 1.854], [3.377, -0.0, 1.762], [3.936, 1.619, 0.921], [0.585, 1.722, 0.884], [1.251, 4.835, 4.682], [3.198, 4.747, 4.731], [3.948, 0.0, 3.766], [0.604, 0.0, 3.846], [1.292, 3.228, 1.856], [3.273, 3.228, 1.866], [3.936, 4.837, 0.921], [0.585, 4.734, 0.884], [1.251, 1.621, 4.682], [3.198, 1.709, 4.731], [3.881, 3.228, 3.748], [0.649, 3.228, 3.72], [6.551, -0.0, 1.844], [8.514, 0.0, 1.857], [9.086, 1.638, 0.926], [5.898, 1.62, 0.921], [6.551, 4.821, 4.667], [8.49, 4.823, 4.665], [9.082, -0.0, 3.751], [6.063, 6.456, 3.732], [6.502, 3.228, 1.872], [8.449, 3.228, 1.879], [9.086, 4.819, 0.926], [5.898, 4.836, 0.921], [6.551, 1.635, 4.667], [8.49, 1.633, 4.665], [9.122, 3.228, 3.723], [5.854, 3.228, 3.734], [1.269, 3.228, 7.454], [3.377, 3.228, 7.363], [3.936, 4.847, 6.521], [0.585, 4.95, 6.485], [1.251, 1.607, 10.282], [3.198, 1.519, 10.332], [3.948, 3.228, 9.367], [0.604, 3.228, 9.447], [1.292, -0.0, 7.456], [3.273, 6.456, 7.466], [3.936, 1.609, 6.521], [0.585, 1.506, 6.485], [1.251, 4.849, 10.282], [3.198, 4.937, 10.332], [3.881, -0.0, 9.348], [0.649, 0.0, 9.32], [6.551, 3.228, 7.444], [8.514, 3.228, 7.457], [9.086, 4.866, 6.527], [5.898, 4.848, 6.521], [6.551, 1.593, 10.267], [8.49, 1.595, 10.265], [9.082, 3.228, 9.352], [6.063, 3.228, 9.332], [6.502, 6.456, 7.472], [8.449, 0.0, 7.479], [9.086, 1.591, 6.527], [5.898, 1.608, 6.521], [6.551, 4.863, 10.267], [8.49, 4.861, 10.265], [9.122, -0.0, 9.323], [5.854, 6.456, 9.335], [1.3, -0.0, 13.021], [3.262, -0.0, 13.013], [3.907, 1.614, 12.116], [0.655, 1.614, 12.124], [1.3, 4.842, 15.757], [3.262, 4.842, 15.749], [3.907, -0.0, 14.852], [0.655, -0.0, 14.86], [1.3, 3.228, 18.493], [3.262, 3.228, 18.485], [3.907, 4.842, 17.588], [0.655, 4.842, 17.596], [1.3, 1.614, 21.229], [3.262, 1.614, 21.22], [3.907, 3.228, 20.324], [0.655, 3.228, 20.332], [1.3, 3.228, 13.021], [3.262, 3.228, 13.013], [3.907, 4.842, 12.116], [0.655, 4.842, 12.124], [1.3, 1.614, 15.757], [3.262, 1.614, 15.749], [3.907, 3.228, 14.852], [0.655, 3.228, 14.86], [1.3, -0.0, 18.493], [3.262, -0.0, 18.485], [3.907, 1.614, 17.588], [0.655, 1.614, 17.596], [1.3, 4.842, 21.229], [3.262, 4.842, 21.22], [3.907, -0.0, 20.324], [0.655, -0.0, 20.332], [6.514, -0.0, 13.021], [8.476, -0.0, 13.013], [9.121, 1.614, 12.116], [5.869, 1.614, 12.124], [6.514, 4.842, 15.757], [8.476, 4.842, 15.749], [9.121, -0.0, 14.852], [5.869, -0.0, 14.86], [6.514, 3.228, 18.493], [8.476, 3.228, 18.485], [9.121, 4.842, 17.588], [5.869, 4.842, 17.596], [6.514, 1.614, 21.229], [8.476, 1.614, 21.22], [9.121, 3.228, 20.324], [5.869, 3.228, 20.332], [6.514, 3.228, 13.021], [8.476, 3.228, 13.013], [9.121, 4.842, 12.116], [5.869, 4.842, 12.124], [6.514, 1.614, 15.757], [8.476, 1.614, 15.749], [9.121, 3.228, 14.852], [5.869, 3.228, 14.86], [6.514, -0.0, 18.493], [8.476, -0.0, 18.485], [9.121, 1.614, 17.588], [5.869, 1.614, 17.596], [6.514, 4.842, 21.229], [8.476, 4.842, 21.22], [9.121, -0.0, 20.324], [5.869, -0.0, 20.332]]}, "superlattice_after_relaxing": {"cell_A": [[10.428, 0.0, 0.0], [0.0, 6.456, 0.0], [0.0, 0.0, 22.144]], "symbols": ["In", "N", "Ga", "N", "Ga", "N", "In", "N", "Ga", "N", "Ga", "N", "Ga", "N", "Ga", "N", "Ga", "N", "Ga", "N", "Ga", "N", "Ga", "N", "Ga", "N", "Ga", "N", "Ga", "N", "Ga", "N", "In", "N", "Ga", "N", "Ga", "N", "In", "N", "Ga", "N", "Ga", "N", "Ga", "N", "Ga", "N", "Ga", "N", "Ga", "N", "Ga", "N", "Ga", "N", "Ga", "N", "Ga", "N", "Ga", "N", "Ga", "N", "Ga", "N", "Ga", "N", "Ga", "N", "Ga", "N", "Ga", "N", "Ga", "N", "Ga", "N", "Ga", "N", "Ga", "N", "Ga", "N", "Ga", "N", "Ga", "N", "Ga", "N", "Ga", "N", "Ga", "N", "Ga", "N", "Ga", "N", "Ga", "N", "Ga", "N", "Ga", "N", "Ga", "N", "Ga", "N", "Ga", "N", "Ga", "N", "Ga", "N", "Ga", "N", "Ga", "N", "Ga", "N", "Ga", "N", "Ga", "N", "Ga", "N", "Ga", "N"], "positions_A": [[1.263, 6.456, 1.828], [3.373, 0.0, 1.701], [3.945, 1.645, 0.903], [0.598, 1.738, 0.863], [1.259, 4.835, 4.684], [3.207, 4.754, 4.723], [3.941, 0.0, 3.725], [0.617, -0.0, 3.836], [1.299, 3.228, 1.862], [3.276, 3.228, 1.874], [3.945, 4.811, 0.903], [0.598, 4.718, 0.863], [1.259, 1.621, 4.684], [3.207, 1.702, 4.723], [3.888, 3.228, 3.75], [0.653, 3.228, 3.725], [6.561, -0.0, 1.858], [8.527, 0.0, 1.863], [9.093, 1.645, 0.938], [5.904, 1.623, 0.958], [6.551, 4.824, 4.671], [8.492, 4.826, 4.668], [9.092, 0.0, 3.754], [6.058, 6.456, 3.738], [6.511, 3.228, 1.899], [8.457, 3.228, 1.899], [9.093, 4.811, 0.938], [5.904, 4.833, 0.958], [6.551, 1.632, 4.671], [8.492, 1.63, 4.668], [9.127, 3.228, 3.736], [5.859, 3.228, 3.751], [1.269, 3.228, 7.49], [3.377, 3.228, 7.372], [3.937, 4.845, 6.518], [0.593, 4.942, 6.49], [1.258, 1.578, 10.307], [3.202, 1.503, 10.33], [3.947, 3.228, 9.385], [0.612, 3.228, 9.505], [1.298, 0.0, 7.452], [3.277, 6.456, 7.457], [3.937, 1.611, 6.518], [0.593, 1.514, 6.49], [1.258, 4.878, 10.307], [3.202, 4.953, 10.33], [3.889, 0.0, 9.333], [0.647, -0.0, 9.31], [6.554, 3.228, 7.443], [8.521, 3.228, 7.458], [9.092, 4.864, 6.526], [5.9, 4.845, 6.521], [6.551, 1.589, 10.249], [8.496, 1.591, 10.25], [9.086, 3.228, 9.352], [6.064, 3.228, 9.326], [6.504, 6.456, 7.46], [8.451, 0.0, 7.466], [9.092, 1.592, 6.526], [5.9, 1.611, 6.521], [6.551, 4.867, 10.249], [8.497, 4.865, 10.25], [9.123, 0.0, 9.305], [5.861, 6.456, 9.316], [1.297, -0.0, 13.047], [3.255, 0.0, 13.059], [3.896, 1.588, 12.132], [0.641, 1.598, 12.145], [1.294, 4.842, 15.756], [3.258, 4.838, 15.755], [3.906, 0.0, 14.876], [0.644, -0.0, 14.873], [1.297, 3.228, 18.468], [3.259, 3.228, 18.475], [3.905, 4.843, 17.591], [0.65, 4.847, 17.591], [1.296, 1.643, 21.208], [3.262, 1.631, 21.219], [3.907, 3.228, 20.306], [0.648, 3.228, 20.285], [1.292, 3.228, 13.015], [3.259, 3.228, 13.003], [3.896, 4.868, 12.132], [0.641, 4.858, 12.145], [1.294, 1.613, 15.756], [3.258, 1.618, 15.755], [3.901, 3.228, 14.848], [0.652, 3.228, 14.856], [1.295, -0.0, 18.497], [3.26, 0.0, 18.494], [3.905, 1.613, 17.591], [0.65, 1.609, 17.591], [1.296, 4.813, 21.208], [3.262, 4.825, 21.219], [3.9, 0.0, 20.338], [0.659, -0.0, 20.345], [6.505, -0.0, 13.007], [8.464, 0.0, 13.008], [9.114, 1.607, 12.104], [5.863, 1.61, 12.087], [6.512, 4.84, 15.752], [8.473, 4.84, 15.746], [9.113, 0.0, 14.849], [5.868, -0.0, 14.853], [6.512, 3.228, 18.496], [8.472, 3.228, 18.486], [9.117, 4.843, 17.589], [5.868, 4.844, 17.597], [6.514, 1.618, 21.247], [8.469, 1.618, 21.236], [9.119, 3.228, 20.326], [5.868, 3.228, 20.339], [6.505, 3.228, 12.994], [8.468, 3.228, 12.993], [9.114, 4.849, 12.104], [5.863, 4.846, 12.087], [6.512, 1.616, 15.752], [8.473, 1.616, 15.746], [9.116, 3.228, 14.84], [5.866, 3.228, 14.843], [6.512, -0.0, 18.506], [8.476, 0.0, 18.498], [9.117, 1.613, 17.589], [5.868, 1.612, 17.597], [6.514, 4.838, 21.247], [8.469, 4.838, 21.236], [9.121, 0.0, 20.343], [5.864, -0.0, 20.351]]}, "run_times": ["r²SCAN+rVV10 relaxation of a strained layer in VASP, 2 runs (4 to 32 atoms): 100 to 1,745 s each on 16 vCPUs (AMD EPYC).", "r²SCAN and HSE06 levels of a strained layer in VASP, 2 runs (4 to 32 atoms): 238 to 5,149 s each on 16 vCPUs (AMD EPYC).", "r²SCAN levels of a strained layer, without and with spin–orbit coupling, in VASP, 2 runs (4 to 32 atoms): 80 to 954 s each on 16 vCPUs (AMD EPYC).", "r²SCAN relaxation of the superlattice in VASP (128 atoms): 2,713 s on 60 vCPUs (AMD EPYC)."]}